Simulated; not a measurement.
{"formula": "Na2TlScI6", "space_group": "R3", "property": "Bader charges", "method": {"name": "r²SCAN+rVV10, with Bader's analysis of the density", "program": "our DFT code", "known_error": "In our tests on over 100 crystals, our DFT code's and VASP's mean charges of an element differed by 0.01 e in the median, and by about 0.3 e at most, in perchlorates, where our DFT code's match a calculation with all the electrons."}, "notes": ["A Bader charge is not an oxidation state: in a salt it's usually smaller, and in an alloy it also counts how the atoms share the space.", "Our own script averages the atoms' charges, and gives any maximum of the density on a bond between two like atoms of a non-metal or metalloid to those atoms.", "The values leave out spin–orbit coupling.", "The remaining notes are on the crystal's structure and ground state.", "The gap of a halide in r²SCAN+rVV10 is typically 25 to 35% too narrow, by our tests.", "With spin–orbit coupling a gap in r²SCAN+rVV10 is usually too narrow, so it needn't be nearer the real one than the gap without."], "structure": {"cell": {"a": 7.832, "c": 21.697}, "sites": [["Na", "3a", 0, 0, 0], ["Na", "3a", 0, 0, 0.4841], ["Tl", "3a", 0, 0, 0.1807], ["Sc", "3a", 0, 0, 0.6693], ["I", "9b", -0.0007, 0.3063, 0.7437], ["I", "9b", 0.0292, 0.7197, 0.5882]], "relaxed_in": "r²SCAN+rVV10", "starting_structure": "a calculated one from the Alexandria database"}, "values": {"mean_charges_e": {"Na": 0.87, "Tl": 0.6, "Sc": 1.82, "I": -0.69}, "mean_basin_volumes_Å3": {"Na": 10.1, "Tl": 33.1, "Sc": 11.5, "I": 52.4}}, "ground_state": {"method": "r²SCAN+rVV10", "program": "our DFT code", "energy_above_hull_meV_per_atom": 45, "magnetic_order": "none"}, "run_times": {"this_property": ["Our DFT code, r²SCAN+rVV10 single point with Bader charges (10 atoms, 100 k-points): 78 s on 4 vCPUs (Intel Xeon)."]}}